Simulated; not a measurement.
{"material": "amorphous Al₀.₅Y₀.₅O₁.₂₉N₀.₁₄ on Ge", "family": "amorphous insulators on silicon, germanium and other cubic channels", "design": {"channel": "Ge", "host": "Al", "guest": "Y", "share": 0.5, "nitrogen": 0.1}, "what": "one cell of amorphous Al₀.₅Y₀.₅O₁.₂₉N₀.₁₄", "formula": "Al23Y23N6O60", "method": "Quenched from the melt with the learned potential PET-MAD, which also gave the vibrations, and relaxed with its cell in r²SCAN (our DFT code). The gap with vibrations is from one snapshot, so its difference from the gap at rest is noisy. A gap is at Γ. It passes over one filled level for every 20 anions, and up to as many empty ones that are spread over fewer than ten atoms. The optical permittivity is from r²SCAN in VASP.", "check_against_measurements": {"summary": "This method failed its check, against internal photoemission from one group on 12 channels and photoemission from seven groups on silicon. Between channels, a change in the insulator's conduction edge over the channel's valence edge was 0.68 eV off (root mean square), where 0.5 was allowed and predicting no change gives 0.70. A change of insulator was 0.69 eV off for electrons, against 0.64, and 0.87 for holes, against 0.92. Without silica, both were about twice as far off as predicting no change. Against internal photoemission, the conduction edges of insulators other than silica lay 0.5 eV too low on silicon, on average, and 0.5 eV too high on germanium. Barriers for holes were 0.7 eV too high on average, and Al₂O₃'s and HfO₂'s on silicon 0.9 to 2.3 eV too high. Nine of the alloy channels weren't compared, SiGe among them. The channel's gap, which the barrier for electrons subtracts, is unchecked, as are the density, the permittivity and the bonds.", "properties": {}}, "caveats": ["By our own rule, a cell is partly crystallised if its cations' strongest Bragg peak is over half a perfect crystal's. Glassy ones have 0.15 to 0.4 of it, and some lie between.", "The hybrid's gaps of these glasses can miss those of real films by about 2 eV either way. Silica's is 9.9 eV against a measured 8.9 (Afanas'ev and Stesmans, 2000)."], "quench_ps": 13.8, "partly_crystallised": false, "density_g_cm3": 4.056, "optical_permittivity_zz": 3.421, "gap_ev": {"r2scan": 3.936, "hse06": 4.85, "dielectric_dependent_pbe0": 5.939, "dielectric_dependent_pbe0_with_vibrations": 5.755}, "cations": {"Al": {"anions_around": 4.13, "median_bond_angstrom": 1.788}, "Y": {"anions_around": 6.304, "median_bond_angstrom": 2.304}}, "largest_force_left_ev_angstrom": 0.052, "structure_from_learned_potential": {"lattice_angstrom": [[11.46, 0.0, 0.0], [0.0, 11.46, 0.0], [0.0, 0.0, 11.46]], "sites_fractional": [["Y", 0.1045, 0.261, 0.067], ["Al", 0.0366, 0.0951, 0.6933], ["O", 0.5863, 0.9112, 0.9862], ["Y", 0.7338, 0.0667, 0.6604], ["N", 0.2129, 0.8989, 0.4077], ["O", 0.6007, 0.44, 0.322], ["Y", 0.3399, 0.4808, 0.9938], ["Y", 0.8319, 0.225, 0.9047], ["Y", 0.6118, 0.362, 0.1074], ["O", 0.4778, 0.6237, 0.523], ["Al", 0.1344, 0.8594, 0.2741], ["O", 0.3432, 0.9466, 0.9691], ["O", 0.8227, 0.2009, 0.5441], ["O", 0.4397, 0.7863, 0.1194], ["O", 0.2571, 0.8588, 0.6371], ["O", 0.4636, 0.3213, 0.5062], ["O", 0.3624, 0.0812, 0.5901], ["O", 0.7002, 0.7436, 0.0708], ["O", 0.7689, 0.2466, 0.0968], ["Y", 0.4177, 0.404, 0.3325], ["O", 0.4672, 0.9379, 0.7765], ["O", 0.8191, 0.0138, 0.0618], ["O", 0.0291, 0.7638, 0.5417], ["Y", 0.3826, 0.4789, 0.6248], ["O", 0.1535, 0.0762, 0.7886], ["Y", 0.2409, 0.2514, 0.7954], ["N", 0.0882, 0.3664, 0.4116], ["O", 0.7378, 0.6676, 0.3411], ["O", 0.8189, 0.3849, 0.3308], ["Y", 0.4429, 0.758, 0.9039], ["O", 0.2808, 0.2824, 0.9784], ["Al", 0.6748, 0.6037, 0.0195], ["Y", 0.6617, 0.2612, 0.4218], ["Al", 0.4618, 0.1972, 0.604], ["O", 0.2833, 0.6571, 0.9065], ["Y", 0.9127, 0.0492, 0.4022], ["Al", 0.1953, 0.6568, 0.7777], ["Al", 0.8984, 0.5052, 0.0986], ["O", 0.0608, 0.307, 0.892], ["Al", 0.3368, 0.9, 0.1193], ["Al", 0.999, 0.4422, 0.8512], ["Y", 0.6622, 0.0821, 0.1563], ["O", 0.9067, 0.4204, 0.5696], ["O", 0.7856, 0.9297, 0.4884], ["O", 0.9612, 0.3709, 0.1434], ["O", 0.7134, 0.5844, 0.8735], ["Al", 0.125, 0.2399, 0.3238], ["O", 0.8791, 0.6237, 0.6936], ["O", 0.4276, 0.3941, 0.1405], ["Y", 0.0874, 0.6771, 0.0202], ["Al", 0.8652, 0.2662, 0.2225], ["O", 0.2387, 0.6224, 0.6292], ["O", 0.7925, 0.9111, 0.7675], ["O", 0.5423, 0.2152, 0.2516], ["Al", 0.7228, 0.5242, 0.2881], ["Al", 0.5854, 0.8298, 0.1228], ["O", 0.1848, 0.5243, 0.094], ["Al", 0.5578, 0.5162, 0.836], ["Al", 0.9628, 0.973, 0.114], ["N", 0.8624, 0.3801, 0.788], ["Al", 0.4833, 0.0081, 0.9174], ["O", 0.6852, 0.7412, 0.5869], ["O", 0.5214, 0.5857, 0.9855], ["O", 0.4434, 0.2267, 0.7543], ["N", 0.5209, 0.1456, 0.9919], ["O", 0.5986, 0.3757, 0.9124], ["Y", 0.1443, 0.9405, 0.9222], ["O", 0.5917, 0.1345, 0.5506], ["Y", 0.8575, 0.8025, 0.6326], ["O", 0.9569, 0.54, 0.9617], ["Y", 0.9252, 0.727, 0.3217], ["Al", 0.5853, 0.6402, 0.631], ["N", 0.9811, 0.9174, 0.2654], ["Y", 0.3131, 0.7195, 0.4715], ["O", 0.6376, 0.5002, 0.6836], ["O", 0.4067, 0.4594, 0.8089], ["O", 0.2298, 0.2739, 0.2206], ["Al", 0.1307, 0.8848, 0.5469], ["O", 0.6799, 0.1706, 0.8078], ["Al", 0.1548, 0.2832, 0.531], ["Al", 0.9001, 0.2897, 0.6518], ["O", 0.6221, 0.9112, 0.245], ["Al", 0.9385, 0.4176, 0.4234], ["N", 0.7406, 0.5083, 0.1277], ["Al", 0.3916, 0.9371, 0.6402], ["O", 0.024, 0.9943, 0.5795], ["O", 0.2998, 0.5384, 0.3831], ["O", 0.053, 0.238, 0.6363], ["O", 0.1079, 0.7716, 0.8332], ["Y", 0.0344, 0.5746, 0.5947], ["O", 0.1952, 0.1639, 0.4369], ["O", 0.9665, 0.6222, 0.1711], ["Y", 0.792, 0.8654, 0.9463], ["O", 0.5087, 0.6615, 0.7617], ["O", 0.9014, 0.1322, 0.7531], ["O", 0.9724, 0.5651, 0.4058], ["O", 0.105, 0.5265, 0.7788], ["Y", 0.3838, 0.1961, 0.1228], ["O", 0.061, 0.0741, 0.0439], ["O", 0.2548, 0.3416, 0.6263], ["Al", 0.5523, 0.2374, 0.8625], ["O", 0.7757, 0.1519, 0.3043], ["O", 0.9958, 0.1834, 0.2644], ["Al", 0.783, 0.5159, 0.7505], ["O", 0.9765, 0.8534, 0.0094], ["O", 0.1916, 0.8527, 0.1245], ["O", 0.1323, 0.7097, 0.309], ["Y", 0.6331, 0.8246, 0.426], ["O", 0.4547, 0.8808, 0.5011], ["Y", 0.3406, 0.0324, 0.4019], ["Y", 0.1355, 0.5268, 0.2793], ["O", 0.3608, 0.0211, 0.2079]]}, "structure_after_r2scan": {"lattice_angstrom": [[11.753, 0.121, -0.07], [0.121, 11.458, -0.052], [-0.07, -0.052, 11.281]], "sites_fractional": [["Y", 0.1097, 0.2658, 0.0556], ["Al", 0.0416, 0.099, 0.6942], ["O", 0.5821, 0.9072, 0.9863], ["Y", 0.7421, 0.0736, 0.6691], ["N", 0.2048, 0.8766, 0.4004], ["O", 0.6235, 0.4413, 0.3307], ["Y", 0.3389, 0.4787, 0.004], ["Y", 0.8485, 0.2153, 0.9182], ["Y", 0.6063, 0.3625, 0.1166], ["O", 0.4786, 0.594, 0.5167], ["Al", 0.1256, 0.8649, 0.2596], ["O", 0.3452, 0.9486, 0.9674], ["O", 0.8204, 0.2082, 0.5489], ["O", 0.4374, 0.7896, 0.121], ["O", 0.259, 0.8721, 0.6317], ["O", 0.4597, 0.3291, 0.5092], ["O", 0.3703, 0.0869, 0.584], ["O", 0.697, 0.742, 0.0777], ["O", 0.752, 0.2405, 0.0992], ["Y", 0.4441, 0.4544, 0.3608], ["O", 0.4663, 0.9381, 0.7765], ["O", 0.809, 0.0115, 0.0594], ["O", 0.0245, 0.769, 0.5556], ["Y", 0.3732, 0.4758, 0.6414], ["O", 0.1598, 0.0785, 0.7899], ["Y", 0.2575, 0.2438, 0.7992], ["N", 0.1034, 0.3685, 0.3966], ["O", 0.7491, 0.6668, 0.3409], ["O", 0.8419, 0.3928, 0.317], ["Y", 0.4388, 0.7558, 0.9033], ["O", 0.2906, 0.2843, 0.9847], ["Al", 0.6702, 0.6038, 0.0229], ["Y", 0.6652, 0.2589, 0.4222], ["Al", 0.4689, 0.2, 0.6001], ["O", 0.286, 0.654, 0.9171], ["Y", 0.9113, 0.0518, 0.4065], ["Al", 0.1954, 0.6585, 0.7903], ["Al", 0.8868, 0.4863, 0.0833], ["O", 0.0857, 0.3136, 0.8744], ["Al", 0.3415, 0.9113, 0.1212], ["Al", 0.0046, 0.4405, 0.846], ["Y", 0.6551, 0.0817, 0.1552], ["O", 0.9243, 0.4259, 0.5585], ["O", 0.7823, 0.9327, 0.4944], ["O", 0.938, 0.3395, 0.0961], ["O", 0.7087, 0.5855, 0.876], ["Al", 0.1213, 0.2283, 0.3199], ["O", 0.8732, 0.6206, 0.6962], ["O", 0.4226, 0.4058, 0.1671], ["Y", 0.0716, 0.6686, 0.0279], ["Al", 0.8599, 0.2597, 0.2159], ["O", 0.2446, 0.629, 0.6416], ["O", 0.7834, 0.9059, 0.767], ["O", 0.5519, 0.219, 0.2545], ["Al", 0.7401, 0.5222, 0.2856], ["Al", 0.5809, 0.8289, 0.1244], ["O", 0.1711, 0.4982, 0.088], ["Al", 0.5565, 0.5124, 0.8399], ["Al", 0.9508, 0.9775, 0.1108], ["N", 0.8695, 0.3773, 0.7863], ["Al", 0.4803, 0.0079, 0.92], ["O", 0.6741, 0.7324, 0.5823], ["O", 0.5207, 0.5895, 0.988], ["O", 0.4559, 0.2276, 0.7532], ["N", 0.5162, 0.1449, 0.9957], ["O", 0.5931, 0.3764, 0.9195], ["Y", 0.14, 0.9448, 0.9296], ["O", 0.598, 0.138, 0.5527], ["Y", 0.8442, 0.7963, 0.6308], ["O", 0.9496, 0.5381, 0.9542], ["Y", 0.923, 0.7255, 0.3012], ["Al", 0.5849, 0.625, 0.6262], ["N", 0.975, 0.9238, 0.265], ["Y", 0.3252, 0.7271, 0.4909], ["O", 0.6427, 0.492, 0.6878], ["O", 0.4061, 0.4544, 0.8205], ["O", 0.2178, 0.2217, 0.2081], ["Al", 0.1264, 0.8829, 0.5457], ["O", 0.6909, 0.1708, 0.824], ["Al", 0.1524, 0.2845, 0.5294], ["Al", 0.904, 0.3, 0.644], ["O", 0.6228, 0.9094, 0.2469], ["Al", 0.9584, 0.428, 0.4112], ["N", 0.7358, 0.5016, 0.123], ["Al", 0.3924, 0.9444, 0.641], ["O", 0.0297, 0.0004, 0.5745], ["O", 0.2977, 0.5745, 0.3724], ["O", 0.0468, 0.2377, 0.6267], ["O", 0.1132, 0.7761, 0.8448], ["Y", 0.0332, 0.5838, 0.6024], ["O", 0.1851, 0.156, 0.4414], ["O", 0.9514, 0.588, 0.1742], ["Y", 0.7844, 0.8603, 0.9481], ["O", 0.5005, 0.6502, 0.754], ["O", 0.9103, 0.1197, 0.7619], ["O", 0.9958, 0.578, 0.4052], ["O", 0.1032, 0.5366, 0.7837], ["Y", 0.3894, 0.2042, 0.1395], ["O", 0.0298, 0.0847, 0.0288], ["O", 0.2487, 0.341, 0.6306], ["Al", 0.5602, 0.2345, 0.8688], ["O", 0.7755, 0.1519, 0.3059], ["O", 0.9862, 0.187, 0.2727], ["Al", 0.7837, 0.5134, 0.7585], ["O", 0.9677, 0.8477, 0.0167], ["O", 0.1939, 0.8988, 0.1238], ["O", 0.1088, 0.7166, 0.2251], ["Y", 0.6359, 0.836, 0.4271], ["O", 0.4535, 0.8769, 0.5038], ["Y", 0.3215, 0.0242, 0.4015], ["Y", 0.1447, 0.5351, 0.2762], ["O", 0.3833, 0.0222, 0.218]]}, "run_times": ["r²SCAN and HSE06 on the channel's crystal in our DFT code (8 atoms): 44 s on 16 vCPUs (Intel Xeon).", "melt, quench and vibrations of the glass with PET-MAD, 6 runs (112 atoms): 2,210 to 2,856 s each on 4 vCPUs (AMD EPYC).", "r²SCAN relaxation of the glass in our DFT code, 6 runs (112 atoms): 178 to 834 s each on 16 vCPUs (AMD EPYC, Intel Xeon).", "levels of the glass in our DFT code, once with HSE06 and twice with dielectric-dependent PBE0, 6 runs (112 atoms): 197 to 397 s each on 16 vCPUs (AMD EPYC, Intel Xeon).", "melt and quench of the insulator on the channel with PET-MAD, 10 runs (239 atoms): 533 to 1,146 s each on 16 vCPUs (AMD EPYC, Intel Xeon).", "r²SCAN relaxation of the stack in our DFT code, 10 runs (239 atoms): 267 to 587 s each on 16 vCPUs (AMD EPYC, Intel Xeon)."]}